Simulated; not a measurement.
{"formula": "AgCuS", "space_group": "Pnma", "property": "point defect", "of": {"defect": "Cd on Ag's site"}, "method": {"name": "r²SCAN supercell at one k-point, searched from several starting structures in PBEsol, corrected for its size, and set against HSE06's band edges", "program": "VASP 6.6.1, with our DFT code for the band edges and the permittivity, and pydefect 0.10.1 for the correction"}, "notes": ["Charges from +1 to −3 were calculated, in a supercell of 48 atoms whose images lie 10.3 Å apart. There, at one mean-value k-point, away from Γ, VASP relaxed 20 defect structures with PBEsol, and then, with r²SCAN, the best at each charge that the defect held. A relaxation stops, often at its first step in the second functional, once it is predicted to gain under 4 meV more in the first or 8 meV in the second, and that gain is counted. One that runs out of steps may have up to 50 meV left. The size correction (after Kumagai and Oba) uses a static permittivity of 12 to 22 by axis.", "Only the nearest neighbours are listed, so longer bonds may be left out.", "The remaining notes are on the crystal's structure and ground state.", "A measured crystal that otherwise matches it is reported with a distortion to a lower symmetry, which the calculated one lacks.", "r²SCAN puts Cu's and Ag's filled d levels too high, so such a compound's gap is typically 0.6 to 1.1 eV too narrow, and can close."], "caution": "Some of these results are doubtful; see the notes after them.", "values": {"stable_charges": null, "transition_levels": null, "formation_energy_with_fermi_level_at_valence_band_top_eV": null, "formation_energy_with_fermi_level_in_mid_gap_eV": null}, "structure": {"cell": {"a": 8.156, "b": 3.98, "c": 6.577}, "sites": [["Ag", "4c", 0.0127, 0.25, 0.1787], ["Cu", "4c", 0.24, 0.25, 0.8015], ["S", "4c", 0.2268, 0.25, 0.4519]], "relaxed_in": "r²SCAN", "starting_structure": "a measured one from the Crystallography Open Database"}, "ground_state": {"method": "r²SCAN", "program": "our DFT code", "energy_above_hull_meV_per_atom": 17, "magnetic_order": "none"}, "notes_on_the_results": {"notes": ["The band edges are HSE06's, by our DFT code, 1.2 eV apart. Aligned by the mean electrostatic potential, HSE06's valence-band top lies 0.68 eV below r²SCAN's, and its conduction-band bottom 0.12 eV below r²SCAN's, whose gap is 0.66 eV with the supercell's settings. Unless it is said below, a deep level stays put while those edges move, so its depth changes by that edge's shift.", "The defect's levels aren't settled, since at a charge of −3 the whole cell rearranged. Started from the same rearrangement, the perfect supercell gains nothing that matters in PBEsol, so the rearrangement is the defect's own, and reaches too far for this cell.", "The study goes on without counting those runs of the defect, so none of the numbers below is settled. As the Fermi level rises through the gap, the defect's charge goes from +1 to 0, then −1. (+1/0) lies 1.05 eV above the valence-band top and 0.17 eV below the conduction-band bottom. (0/−1) lies 1.06 eV above the valence-band top and 0.17 eV below the conduction-band bottom.", "At a charge of +1, it has 2 S at 2.53 Å and 5 Cu at 2.87 to 3.00 Å, where Ag had 2 S at 2.50 Å and 4 Cu at 2.87 to 2.95 Å. At a charge of 0, with one unpaired electron and 46% of the atoms' spin on one Cd, two S and one Cu, it has 3 S at 2.67 to 3.22 Å, 5 Cu at 2.78 to 3.10 Å and 2 Ag at 2.91 to 3.09 Å, where Ag had 3 S at 2.49 to 3.27 Å, 4 Cu at 2.87 to 2.95 Å and 2 Ag at 3.09 Å. At a charge of −1, it has 5 Cu at 2.67 to 3.15 Å, 2 Ag at 2.75 to 2.93 Å and 2 S at 2.75 to 3.02 Å, where Ag had 2 S at 2.50 Å, 4 Cu at 2.87 to 2.95 Å and 1 Ag at 3.09 Å, and lies 0.3 Å off the site.", "Formation energy, not settled: 1.31 eV with the Fermi level in mid-gap (0.70 eV at the valence-band top and 1.58 eV at the conduction-band bottom), under the conditions of growth that favour the defect most, with chemical potentials, counted from the elements at 0 K, of −1.20 eV for Cd and 0.00 eV for Ag, in equilibrium with elemental Ag, solid Cu₃S₂ (structure by analogy), solid CuS from our own calculations and solid CdS from the Materials Project. These energies put the crystal 17 meV per atom above its competing phases of other formulas, which is within the functional's error, so it is taken as level with them, which narrows the chemical potentials' range or fixes them.", "At a charge of 0 the defect can capture a hole from the valence-band top, which frees 1.05 eV. Its luminescence isn't settled, since its levels aren't, so these numbers are only for information. The atoms then move, by 5.2 amu^½ Å in mass-weighted distance, and give 0.30 eV to phonons, so the emission peaks at 0.75 eV. Of that relaxation, 0.05 eV is the correction for the cell's size, mostly for the ions' polarisation beyond it. The motion and its forces are only those within the cell. By the forces that set off that motion, the phonons' mean energy is 18 meV, and so the Huang–Rhys factor is 16. That makes the band 0.18 eV wide at half its height in the cold, and 0.30 eV at 300 K. The two states' parabolas cross 0.46 eV up, which is the classical barrier to capture without light. Any error in HSE06's gap passes into these energies.", "At a charge of −3 at least one starting structure didn't settle, or rearranged the whole cell, and is left out.", "These further numbers aren't settled. Another state at a charge of −3 isn't counted, since the whole cell rearranged. If it is counted, then by r²SCAN's own states, at +1, 0, −1, −2 and −3, the uncounted state at a charge of −3 misses being stable by 0.49 eV.", "The remaining notes are on the crystal's structure and ground state.", "The crystal's relaxation began in space group Pmc2_1 with 12 atoms in the primitive cell, and ended within 0.03 Å of the higher symmetry of space group Pnma."], "on_the_method": {"known_error": "Twenty donors' levels were 0.15 eV from measured ones on average, but the seven deeper than 0.1 eV were 0.4 off and the worst 1.4; formation energies were 0.5 eV off for Schottky and Frenkel pairs, nearly all in halides, and a like calculation of neutral oxygen vacancies was 0.8 eV off."}}, "run_times": {"this_property": ["Our DFT code, r²SCAN single point (12 atoms, 54 k-points): 10 s on 4 vCPUs (AMD EPYC).", "Our DFT code, HSE06 single point with band energies (12 atoms, 72 k-points, bands at 2 k-points): 2.3 min on 16 vCPUs (AMD EPYC).", "Our DFT code, r²SCAN single point with band energies (12 atoms, 108 k-points, bands at 4 k-points): 13 s on 4 vCPUs (AMD EPYC).", "Our DFT code, r²SCAN DFPT Γ-point phonons, permittivity and Born charges with their ground state (12 atoms, 200 k-points, further k-points of its own for the field's response): 2.1 min on 16 vCPUs (AMD EPYC).", "pydefect, finite-size charge corrections, 25 runs: 2 to 7 s each on 4 vCPUs (AMD EPYC), summing to 88 s.", "Its runs, timed or not, include those on the perfect crystal, and any on an element, but not those behind its hull of competing phases."]}}